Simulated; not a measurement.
{"formula": "Al5S8", "space_group": "F-43m", "property": "Bader charges", "method": {"name": "r²SCAN, with Bader's analysis of the density", "program": "our DFT code", "known_error": "In our tests on over 100 crystals, our DFT code's and VASP's mean charges of an element differed by 0.01 e in the median, and by about 0.3 e at most, in perchlorates, where our DFT code's match a calculation with all the electrons."}, "notes": ["Sites are numbered by element in the order of the structure's list, and are given only where an element's atoms differ by 0.05 e or more.", "A Bader charge is not an oxidation state: in a salt it's usually smaller, and in an alloy it also counts how the atoms share the space.", "Our own script averages the atoms' charges, and gives any maximum of the density on a bond between two like atoms of a non-metal or metalloid to those atoms.", "Electrons between the atoms, as in an electride, count as an atom's unless the density has a maximum there."], "caution": "The crystal's structure or ground state is in some doubt; see the notes after the results.", "values": {"mean_charges_e": {"Al": 2.37, "S": -1.48}, "charges_of_unlike_sites_e": {"S1": -1.56, "S2": -1.39}, "mean_basin_volumes_Å3": {"Al": 4.7, "S": 27.3}}, "structure": {"cell": {"a": 9.891}, "sites": [["Al", "4a", 0, 0, 0], ["Al", "16e", 0.3827, 0.3827, 0.3827], ["S", "16e", 0.1334, 0.1334, 0.1334], ["S", "16e", 0.6205, 0.6205, 0.6205]], "relaxed_in": "r²SCAN", "starting_structure": "a calculated one from the Alexandria database"}, "ground_state": {"method": "r²SCAN", "program": "our DFT code", "energy_above_hull_meV_per_atom": 75, "magnetic_order": "ferromagnetic"}, "notes_on_the_results": {"notes": ["The remaining notes are on the crystal's structure and ground state.", "DFT often gives a metal weak moments that the real one lacks, so this one's may not be real."]}, "run_times": {"this_property": ["Our DFT code, r²SCAN single point with Bader charges (13 atoms, 7×7×7 k-mesh, spin-polarised): 47 s on 4 vCPUs (AMD EPYC)."]}}